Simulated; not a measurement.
{"formula": "RbNpI2Br6", "space_group": "P-1", "property": "Bader charges", "method": {"name": "r²SCAN+rVV10, with Bader's analysis of the density", "program": "our DFT code", "known_error": "In our tests on over 100 crystals, our DFT code's and VASP's mean charges of an element differed by 0.01 e in the median, and by about 0.3 e at most, in perchlorates, where our DFT code's match a calculation with all the electrons."}, "notes": ["A Bader charge is not an oxidation state: in a salt it's usually smaller, and in an alloy it also counts how the atoms share the space.", "Our own script averages the atoms' charges, and gives any maximum of the density on a bond between two like atoms of a non-metal or metalloid to those atoms.", "The values leave out spin–orbit coupling.", "The remaining notes are on the crystal's structure and ground state.", "A partly filled 5f shell has several states in r²SCAN, and a calculation can end in one that is up to 0.1 eV per atom above the lowest, with another gap and another ranking of the magnetic orders.", "The ground state's moments on neptunium are the spins alone, without the orbital moments that spin–orbit coupling brings. The real moments on neptunium, and their order, may be quite different, or they may vanish.", "r²SCAN puts the filled 5f levels of neptunium too high and the empty ones too low, so the real gap may be much wider than r²SCAN's, as it was by 1.5 to 2 eV in our tests of three dioxides.", "With spin–orbit coupling a gap in r²SCAN+rVV10 is usually too narrow, so it needn't be nearer the real one than the gap without.", "r²SCAN+rVV10 can choose the wrong magnetic order, or give one to a crystal that really has none."], "caution": "The crystal's structure or ground state is in some doubt; see the notes after the results.", "structure": {"cell": {"a": 6.821, "b": 7.465, "c": 8.751, "alpha": 68.83, "beta": 80.78, "gamma": 63.89}, "sites": [["Rb", "1a", 0, 0, 0], ["Np", "1f", 0.5, 0, 0.5], ["I", "2i", 0.1608, 0.5277, 0.8906], ["Br", "2i", 0.0765, 0.1639, 0.573], ["Br", "2i", 0.416, 0.9701, 0.2232], ["Br", "2i", 0.4455, 0.4038, 0.3351]], "relaxed_in": "r²SCAN+rVV10", "starting_structure": "a calculated one from the Alexandria database"}, "values": {"mean_charges_e": {"Rb": 0.87, "Np": 2.14, "I": -0.03, "Br": -0.49}, "mean_basin_volumes_Å3": {"Rb": 30.7, "Np": 18.4, "I": 45.6, "Br": 38.4}}, "ground_state": {"method": "r²SCAN+rVV10", "program": "our DFT code", "energy_above_hull_meV_per_atom": 77, "magnetic_order": "antiferromagnetic", "kind_of_order_is_decided_in_this_method": false}, "notes_on_the_results": {"notes": ["The remaining notes are on the crystal's structure and ground state.", "The crystal's relaxation moved far from the starting structure.", "The crystal's relaxation began in space group P1 with 10 atoms in the primitive cell, and ended within 0.03 Å of the higher symmetry of space group P-1.", "The magnetic order is undecided, since the lowest states are too close to rank with confidence.", "The gap depends on the order: in r²SCAN+rVV10 and on the same k-points, another state, with a net moment of 2.0 μB per formula unit, has a gap that is 0.10 eV narrower."]}, "run_times": {"this_property": ["Our DFT code, r²SCAN+rVV10 single point with Bader charges (20 atoms, 60 k-points, spin-polarised): 16 min on 16 vCPUs (Intel Xeon)."]}}